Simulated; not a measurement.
{"step": "Ru(C6H6)(chd)* → Ru(cyclo[CCHCHCHCHCH])(chd)* + H*", "abbreviations": {"chd": "1,3-cyclohexadiene, C6H8", "C6H6": "benzene, C6H6"}, "face": "Ru(0001)", "about": "Part of a network of reactions for the thermal atomic layer deposition of Ru on itself. The slab was cut from the crystal at rev-vdW-DF2's lattice (a = 2.711, c = 4.276 Å), and is 6.4 Å thick, with its lowest 50% of atoms held. In rev-vdW-DF2's tests of this slab with Cl, CO and an adatom, a finer k-mesh than the energies' moved an energy of adsorption by up to 0.01 eV (0.5%), a wider cell (where the site was the same) by 0.01 eV (0.6%), and more held layers by 0.07 eV (3.3%), where the percentages are of those energies' mean size.", "method": "Plane-wave PAW DFT in our DFT code. rev-vdW-DF2 made the structures and vibrations, from starts that learned potentials proposed, and r²SCAN+rVV10, optB88-vdW and RPBE are single points on those structures. optB88-vdW is close kin to rev-vdW-DF2, so their agreement shows little, and RPBE has no dispersion, so it binds large fragments too weakly. A star marks what is adsorbed. Each fragment is alone in its cell on a clean face, where a film that grows is crowded and rough. Energies are electronic, with no zero-point energy unless they say so. The slab is Ru100, with its lowest 50 atoms held, in a cell of 1.59 nm² by 27.5 Å, with a dipole correction. Its k-mesh is 2×2 shifted for structures and 3×3 shifted for energies, which are extrapolated from a Gaussian smearing of 0.2 eV. Each energy had a search for lower electronic states. rev-vdW-DF2's also tested for a magnet, and the other methods have spin only where it found one. Wavenumbers are with the slab held still, so by the reduced mass the stretch of a bond to one of its atoms is too low, by up to about half where that atom is much the lighter. Reactants and products are each at their lowest found, and apart, from runs that aren't among those timed here. For a metal complex that any cycle doses, a whole silane, H2, O2, O3 and N2O, that is only among the forms in which it lands from the gas. Free molecules and solids were relaxed in rev-vdW-DF2 too, in cells and meshes of their own, and each method has one cutoff for them and the slab. Atoms count as bonded within 1.22 times the sum of their covalent radii plus 0.1 Å, and hollows of different stacking aren't told apart.", "search": "The learned potential PET-MAD began 18 scans and 40 guesses with the bonds half made, and refined the lowest, which it also tried at 24 other places. Another learned potential climbed from 32 copies of the lowest tops. DFT tried 3 of the lowest paths, and a lower one may exist. Moves between sites and conformers are taken to be faster than the step. One calculator jumped between all these structures, which is the likely cause of any warning on its trajectory's energy.", "known_errors": ["Against 15 barriers of small molecules on Ru, Rh, Ir and NiAl, derived from measurements (three are those of functionals that match molecular beams, one of them RPBE), the mean absolute error was 0.41 eV (46% of the mean size) in rev-vdW-DF2, 0.50 (55%) in r²SCAN+rVV10, 0.35 (39%) in optB88-vdW and 0.16 (18%) in RPBE. On average rev-vdW-DF2 put the 7 from the gas 0.56 eV (77%) too low, the 5 splittings on the surface 0.29 eV (31%) too low and the 3 recombinations 0.28 eV (22%) too high. In rev-vdW-DF2, 29 differences between them of over 0.2 eV (0.87 on average) were 58% off, and 86% had the right sign. So rev-vdW-DF2 missed our pass mark (0.2 eV and 25%, with differences under 50% off and 85% right in sign). RPBE met it. Trends between faces are barely tested. No measured case had a halogen, a precursor or a large ligand, or was on Mo or a silicide.", "In all 26 whole reactions that were checked against tabulated enthalpies (of metal halides, carbonyls and RuO₄), all four methods put the way from the gaseous precursor to the film too far uphill, by a mean 1.6 to 1.9 eV a molecule (47% to 57% of the mean size). Their spread doesn't show this error, and how it's shared among the steps is unknown.", "A random 162 steps were searched again on PET-MAD alone, about three times as hard and from another seed. In rev-vdW-DF2 its top was over 0.1 eV lower (about 14% of a typical barrier) in 24, and that much higher in 11. Only 10 of the lower ones were converged saddles that lead to the products, and those were at most 0.5 eV lower.", "As a test of the program alone, VASP made r²SCAN+rVV10 single points on the same structures for 1099 steps of smaller fragments without spin. Its barriers differed from our DFT code's by a mean 0.004 eV (0.6% of their mean size), and by at most 0.03."], "outcome": "The top is a saddle that was converged on DFT's forces, with a negative curvature along its mode. DFT relaxations from its two sides gave the structures before and after it. Those could stop at 0.05 eV/Å, so either may be a shelf and no true minimum.", "top_above_the_reactants_eV": {"rev-vdW-DF2": 0.69, "r²SCAN+rVV10": 0.74, "optB88-vdW": 0.68, "RPBE": 0.53, "range": "0.21 eV, 32% of their mean size (0.06 eV without RPBE)"}, "top_above_the_free_molecule_eV": {"rev-vdW-DF2": -1.06, "r²SCAN+rVV10": -1.41, "optB88-vdW": -0.97, "RPBE": 0.73, "range": "2.14 eV, 205% of their mean size (0.44 eV without RPBE)", "signs": "differ, but only by RPBE's"}, "reaction_energy_eV": {"rev-vdW-DF2": -2.48, "r²SCAN+rVV10": -2.58, "optB88-vdW": -2.43, "RPBE": -1.74, "range": "0.84 eV, 36% of their mean size (0.15 eV without RPBE)", "signs": "agree"}, "rates": {"about": "By transition-state theory, at kT/h over the highest in free energy of the top and the two sides, with no tunnelling, diffusion or count of equivalent paths. Where two fragments meet, a constant is per site, and is to be multiplied by both coverages. The adsorbate's atoms vibrate harmonically on a rigid slab, with imaginary modes and those under 50 cm⁻¹ raised to that, which understates the entropy of what is loosely bound.", "°C": [200, 300, 400], "forward": {"rev-vdW-DF2_zero_point_change_to_the_top_eV": -0.13, "rev-vdW-DF2_prefactor_over_the_top_at_300_°C_per_s": "5.4e+12", "log10_rate_constant_per_s": {"rev-vdW-DF2": [6.7, 7.8, 8.6], "r²SCAN+rVV10": [6.2, 7.4, 8.2], "optB88-vdW": [6.8, 7.9, 8.7], "RPBE": [8.4, 9.2, 9.8], "range": [2.2, 1.8, 1.6], "range_without_RPBE": [0.6, 0.5, 0.5]}}, "backward": {"rev-vdW-DF2_zero_point_change_to_the_top_eV": 0.01, "rev-vdW-DF2_prefactor_over_the_top_at_300_°C_per_s": "2.8e+13", "log10_rate_constant_per_s": {"rev-vdW-DF2": [-20.5, -14.5, -10.4], "r²SCAN+rVV10": [-22.1, -15.8, -11.5], "optB88-vdW": [-19.8, -14.0, -9.9], "RPBE": [-11.0, -6.7, -3.7], "range": [11.1, 9.1, 7.8], "range_without_RPBE": [2.3, 1.8, 1.6]}}, "from_the_gas": {"about": "Of an ideal gas that is trapped at every collision, and then either leaves or takes this step, on 15 sites a nm².", "collisions_per_site_and_s_at_10_Pa": [5000.0, 4600.0, 4200.0], "log10_chance_per_collision": {"rev-vdW-DF2": [0.0, 0.0, 0.0], "r²SCAN+rVV10": [0.0, 0.0, 0.0], "optB88-vdW": [0.0, 0.0, 0.0], "RPBE": [-11.4, -10.1, -9.2], "range": [11.4, 10.1, 9.2], "range_without_RPBE": [0.0, 0.0, 0.0]}}}, "in_rev-vdW-DF2": {"apart": {"Ru(C6H6)(chd)*": "C to 1 Ru (×3)", "Ru(cyclo[CCHCHCHCHCH])(chd)*": "Ru to 3 Ru; C to 1 Ru (×6)", "H*": "H to 3 Ru"}, "along_the_path": {"before": {"eV_against_the_top_on_the_structures_mesh": -0.62, "parting_C18–H19_Å": 1.1, "bonded": "C to 1 Ru (×5)"}, "top": {"eV_against_the_top_on_the_structures_mesh": 0.0, "parting_C18–H19_Å": 1.52, "bonded": "C to 1 Ru (×2); C to 3 Ru; H to 1 Ru"}, "after": {"eV_against_the_top_on_the_structures_mesh": -0.71, "parting_C18–H19_Å": 2.93, "bonded": "C to 1 Ru (×2); C to 3 Ru; H to 3 Ru"}}, "at_the_top": {"bonds_to_the_slab_Å": {"C16–Ru(s)": [2.28], "C18–Ru(s)": [2.08, 2.4, 2.49], "H19–Ru(s)": [1.69], "C20–Ru(s)": [2.27]}, "own_bonds_Å": {"Ru1–C2": 2.12, "Ru1–C4": 2.14, "C2–C4": 1.43, "Ru1–C6": 2.17, "C4–C6": 1.43, "C6–C8": 1.52, "C8–C11": 1.54, "Ru1–C14": 2.16, "C2–C14": 1.44, "C11–C14": 1.52, "Ru1–C16": 2.25, "Ru1–C18": 2.36, "C16–C18": 1.49, "Ru1–C20": 2.27, "C18–C20": 1.48, "Ru1–C22": 2.21, "C20–C22": 1.45, "Ru1–C24": 2.27, "C22–C24": 1.41, "Ru1–C26": 2.16, "C16–C26": 1.45, "C24–C26": 1.43}, "bader_charge_e": -0.14, "bader_charges_e": {"Ru1": 0.67, "C2": -0.1, "C4": -0.1, "C6": -0.12, "C8": 0.06, "C11": 0.06, "C14": -0.1, "C16": -0.2, "C18": -0.26, "C20": -0.21, "C22": -0.09, "C24": -0.06, "C26": -0.07}, "work_function_eV": {"clean": 5.29, "with_it": 4.22}, "d_band_centre_of_the_bonded_atoms_when_clean_eV": -1.46, "largest_move_of_a_slab_atom_Å": 0.13, "wavenumbers_cm-1": "812i 32 39 48 56 77 115 121 138 164 185 216 312 352 370 376 395 429 433 451 485 516 552 555 583 600 617 704 764 782 809 824 829 844 866 872 875 891 909 919 950 970 981 985 994 1005 1053 1098 1100 1108 1126 1156 1164 1219 1242 1274 1299 1313 1327 1339 1385 1412 1414 1420 1440 1443 1450 1769 2896 2909 2949 2962 2969 2994 3019 3033 3066 3076 3079 3081 3098", "structure_Å": "Ru1 0.00 0.00 4.07; C2 -0.24 0.12 6.18; H3 0.24 0.92 6.76; C4 -1.51 0.32 5.55; H5 -2.04 1.27 5.62; C6 -1.93 -0.75 4.70; H7 -2.79 -0.55 4.04; C8 -1.76 -2.20 5.11; H9 -1.82 -2.84 4.21; H10 -2.60 -2.51 5.75; C11 -0.41 -2.41 5.83; H12 0.18 -3.20 5.33; H13 -0.57 -2.77 6.87; C14 0.39 -1.13 5.87; H15 1.44 -1.23 6.18; C16 -0.41 1.24 2.24; H17 -1.43 1.65 2.24; C18 -0.20 -0.14 1.73; H19 -1.47 -0.99 1.79; C20 0.99 -0.87 2.23; H21 0.97 -1.96 2.27; C22 1.95 -0.17 3.05; H23 2.83 -0.72 3.40; C24 1.80 1.19 3.38; H25 2.56 1.69 3.99; C26 0.57 1.85 3.11; H27 0.40 2.87 3.46; Ru(s) 0.08 1.54 0.03; Ru(s) -1.32 -0.86 0.12; Ru(s) 1.46 -0.84 0.01"}}, "notes": ["Ru(C6H6)(chd)* is taken as it lands from the gas, with no full bond from its Ru to the slab. A form with one may be much lower, and may be the one in which it lands on another face.", "Whatever has over nine atoms other than H is in a wider cell than the rest. Each energy is taken against its own cell's clean slab.", "In RPBE the reactant lies above the free molecule at this structure, so that method's rates here mean little."], "doubts": ["Some of these results are doubtful; see the notes after them."], "notes_on_the_results": {"doubts": ["Ru(cyclo[CCHCHCHCHCH])(chd)* has a ring that lies on the slab, and holds its Ru by only one carbon, so it's well on the way to splitting."]}, "run_times": ["a search for a fragment's poses with the learned potential PET-MAD (127 atoms): 364 s on 16 vCPUs (AMD EPYC).", "a search for a step's saddles with the learned potential PET-MAD (127 atoms): 897 s on 16 vCPUs (AMD EPYC).", "rev-vdW-DF2 search for a saddle and its ends in our DFT code, with the learned potential PET-MAD choosing the steps, 2 runs (127 atoms): 1,426 to 1,659 s each on 16 vCPUs (AMD EPYC).", "rev-vdW-DF2 relaxation of a slab in our DFT code (100 atoms): 82 s on 16 vCPUs (AMD EPYC).", "rev-vdW-DF2 single point on a slab in our DFT code, with a search for lower electronic states, 3 runs (100 to 127 atoms): 43 to 1,062 s each on 16 vCPUs (AMD EPYC).", "r²SCAN+rVV10 single point on a slab in our DFT code, with a search for lower electronic states, 2 runs (100 to 127 atoms): 330 to 471 s each on 16 vCPUs (AMD EPYC).", "optB88-vdW single point on a slab in our DFT code, with a search for lower electronic states, 2 runs (100 to 127 atoms): 94 to 168 s each on 16 vCPUs (AMD EPYC).", "RPBE single point on a slab in our DFT code, with a search for lower electronic states, 2 runs (100 to 127 atoms): 73 to 79 s each on 16 vCPUs (AMD EPYC).", "searches for saddles and their ends with a learned potential, and not DFT (127 atoms): 17 s on one shared H100.", "rev-vdW-DF2 force constants of an adsorbate by finite differences in our DFT code, 5 runs (127 atoms): 966 to 1,349 s each on 16 vCPUs (AMD EPYC)."]}